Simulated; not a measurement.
{"formula": "ScSb3Te6", "space_group": "R-3m", "property": "point defect", "of": {"defect": "N on Te's site", "site": ["Te", "9e", 0.5, 0, 0]}, "method": {"name": "HSE06 supercell at one k-point, with the atoms relaxed from where r²SCAN+rVV10 left them after a search in PBEsol, and corrected for its size, with r²SCAN+rVV10's changes of energy in a larger supercell of 120 atoms", "program": "VASP 6.6.1, with our DFT code for the band gap and the permittivities, and pydefect 0.10.1 for the correction", "known_error": "Only two deep acceptors' levels were checked, which were 0.06 and 0.13 eV deeper than measured; those tests had no larger supercell and no relaxation in the hybrid."}, "notes": ["Only the nearest neighbours are listed, so longer bonds may be left out. An element's sites are numbered in the order in which the structure lists them.", "A shallow level's depth isn't the hybrid's own, since the model takes its mass and permittivity from the study in r²SCAN.", "The remaining notes are on the crystal's structure and ground state.", "Without spin–orbit coupling, a narrow gap in r²SCAN+rVV10 of a compound of Sb, Te, Hg or Tl can be too wide as well as too narrow."], "values": {"host_band_gap_eV": 1.02, "stable_charges": [0, -1], "transition_levels": [{"charges": "0/-1", "above_valence_band_eV": 0.0, "below_conduction_band_eV": 1.02, "kind": "shallow acceptor"}]}, "structure": {"cell": {"a": 8.486, "c": 31.159}, "sites": [["Sc", "6c", 0, 0, 0.3897], ["Sb", "18h", 0.166, 0.834, 0.9348], ["Te", "3a", 0, 0, 0], ["Te", "6c", 0, 0, 0.2133], ["Te", "9e", 0.5, 0, 0], ["Te", "18h", 0.1575, 0.8425, 0.5524]], "relaxed_in": "r²SCAN+rVV10", "starting_structure": "an ordered model of a disordered alloy, made by putting other elements into a structure from the Materials Project or the Crystallography Open Database and relaxing it with the learned potential PET-OMat"}, "ground_state": {"method": "r²SCAN+rVV10", "program": "our DFT code", "energy_above_hull_meV_per_atom": 8, "magnetic_order": "none"}, "notes_on_the_results": {"notes": ["Charges from +1 to −1 were calculated, in a supercell of 60 atoms whose images lie 11.5 Å apart. There, at one mean-value k-point, away from Γ, VASP relaxed 36 defect structures with PBEsol, and then, with r²SCAN+rVV10, the best at each charge that the defect held. A relaxation stops, often at its first step in the second functional, once it is predicted to gain under 4 meV more in the first or 8 meV in the second, and that gain is counted. One that runs out of steps may have up to 50 meV left. The size correction (after Kumagai and Oba) uses a static permittivity of 17 to 76 by axis. Each of three sites of Te had its own search through the charges. The numbers here are for the site Te3, on which the defect costs least in r²SCAN+rVV10, to within 0.05 eV, at a charge of −1. Of the four sites that Te has, only three were calculated.", "VASP then relaxed the perfect cell and four of the defect's structures in HSE06, on the same lattice but without dispersion forces. The perfect cell's atoms moved by up to 0.07 Å, which gained 0.12 eV, and the defect's structures were given the same moves beforehand. The valence-band top is the perfect cell's highest level, moved by r²SCAN's step from its k-point to the true top. The gap of 1.02 eV is HSE06's by our DFT code on r²SCAN's structure, plus the 0.04 eV by which relaxing widened it at the cell's k-point. These values leave out spin–orbit coupling, which narrows the ground state's gap by 0.08 eV.", "With r²SCAN+rVV10, VASP also relaxed the states that are stable or nearly so in a larger supercell, of 120 atoms whose images lie 16.6 Å apart, and corrected them likewise. That changed their energies by −0.09 eV at −1. HSE06 wasn't run in that cell, and its energies at those charges are given the same changes.", "As the Fermi level rises through the gap, the defect's charge goes from 0 to −1. (0/−1) is shallow: no deeper state of its hole was found, and a hydrogen-like model with a calculated band mass of 0.49 free-electron masses binds it by under 0.01 eV. No positive state was found to be stable in the gap (though the crossing (+1/−1) lies only 0.19 eV inside the valence band).", "Counting from the valence-band top, the study from r²SCAN+rVV10's energies, in HSE06's gap of 0.98 eV on r²SCAN's structure, has (0/−1) shallow, under 0.01 eV from the valence-band top by a hydrogen-like model.", "At a charge of −1, it has 2 Sc at 2.03 Å and 2 Sb at 2.18 to 3.27 Å, where Te had 2 Sc at 3.00 Å and 4 Sb at 3.17 Å (of which 2 Sb are now 3.38 to 3.82 Å away), and lies 0.5 Å off the site, and 2 Sc atoms have moved 1.0 to 1.1 Å towards the defect's site.", "At a charge of +1 it can rearrange, but the best such structure that was found misses being stable by 0.38 eV where it comes nearest: it has 1 Sc at 1.97 Å, 1 Te at 2.10 Å and 1 Sb at 2.12 Å, where Te had 2 Sc at 3.00 Å and 4 Sb at 3.17 Å (of which 1 Sc is now 5.36 Å away and 3 Sb are now 3.52 to 5.07 Å away), and lies 2.3 Å off the site.", "The defect's own relaxation in HSE06 gained 0.02 eV at +1, 0.05 eV at 0 and 0.13 eV at −1.", "The levels on the other sites are only for information, and are from r²SCAN+rVV10's energies in the first supercell, counted from HSE06's valence-band top. On Te2 it costs 0.19 eV more in mid-gap, and has (0/−1) shallow, under 0.01 eV from the valence-band top by a hydrogen-like model. On Te1 it costs 0.04 eV more in mid-gap, and has (0/−1) shallow, under 0.01 eV from the valence-band top by a hydrogen-like model.", "These further numbers aren't settled. Another state at a charge of 0 isn't counted, since some of the charge is in a band. If it is counted, then by HSE06's own states, at +1, 0 and −1, (0/−1) lies 0.01 eV inside the valence band. The energy of so spread a hole depends on the cell. At its one k-point, the perfect crystal's highest filled level lies 0.16 eV below the valence-band top, and the hole gains up to 0.07 eV by exchange with itself."]}, "run_times": {"this_property": ["Our DFT code, r²SCAN single point (20 atoms, 16 k-points): 10 s on 4 vCPUs (AMD EPYC).", "Our DFT code, r²SCAN single point (20 atoms, 108 k-points): 12 s on 16 vCPUs (AMD EPYC).", "Our DFT code, r²SCAN single point with band energies, 2 runs (20 atoms, 49 k-points): 12 s (bands at 19 k-points) and 15 s (bands at 39 k-points) on 16 vCPUs (AMD EPYC).", "Our DFT code, r²SCAN single point with band energies (20 atoms, 36 k-points, bands at 4 k-points): 14 s on 4 vCPUs (AMD EPYC).", "Our DFT code, HSE06 single point with band energies (20 atoms, 25 k-points, bands at 4 k-points): 2.4 min on 32 vCPUs (AMD EPYC).", "Our DFT code, r²SCAN DFPT Γ-point phonons, permittivity and Born charges with their ground state (20 atoms, 49 k-points, 196-point k-mesh for the density and further k-points of its own for the field's response): 9.3 min on 16 vCPUs (AMD EPYC).", "pydefect, finite-size charge corrections, 33 runs: 2 to 4 s each on 4 vCPUs, summing to 84 s.", "Its runs, timed or not, include those on the perfect crystal, and the semilocal search for the defect's structures."]}}